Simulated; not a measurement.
{"formula": "ScNiAs", "space_group": "Pnma", "property": "orbital make-up of the electronic states", "method": {"name": "r²SCAN, with Löwdin's projections of the states", "program": "our DFT code", "known_error": "In our tests on 61 crystals, our DFT code and VASP agreed within 0.05 eV on a centre and 1 point on a share nine times in ten, but another choice of orbitals often changes a share by 10 to 60% of itself, and typically moves a centre by 0.1 eV, or by 0.3 for an early metal's d and 0.7 for a metal's p."}, "notes": ["Our DFT code projects the states on free atoms' orbitals, made orthogonal by Löwdin's method, and our own script averages over energy, so counts and shares are approximate.", "A shell's centre is the mean energy of the middle 80% of its filled states, over all its element's atoms, and its marks are the means around their 10% and 90% points. Its count includes its share of the bonds, so a formally empty shell has one too.", "Energies are from the Fermi level, and states are counted down to −12 eV, or −17 for Sc 3d, As 4s and As 4p. A shell may have gaps between its marks, so its centre is a mean and needn't be a level. Weight in a distant band can pull a mark far out, and the centre too.", "Densities of states are of both spins, and are converged to about 5%, except beside narrow peaks and in dips. Those at the Fermi level are averaged over about 0.1 eV, so beside a steep edge they take in its tail.", "The rest of the states lies in shells that aren't named, such as most elements' outer s, or in no orbital, as between the atoms. Most metals' empty p shells aren't projected on, so their neighbours' counts and shares take in part of that weight.", "The d shell of Sc is wide enough to take in part of the neighbours' states, so its weight in the filled states and at the Fermi level can be too high."], "caution": "The crystal's structure or ground state is in some doubt; see the notes after the results.", "values": {"filled_shells": {"Sc 3d": {"electrons_per_atom": 2.0, "centre_eV": -2.84, "lower_mark_eV": -7.8, "upper_mark_eV": -0.7}, "Ni 3d": {"electrons_per_atom": 8.9, "centre_eV": -2.24, "lower_mark_eV": -4.0, "upper_mark_eV": -1.1}, "As 4s": {"electrons_per_atom": 1.5, "centre_eV": -12.41, "lower_mark_eV": -13.1, "upper_mark_eV": -10.1}, "As 4p": {"electrons_per_atom": 4.0, "centre_eV": -4.59, "lower_mark_eV": -6.4, "upper_mark_eV": -1.8}}, "states_at_the_fermi_level_per_eV_per_atom": 0.049, "mean_states_per_eV_per_atom_in_ranges_from_the_fermi_level": {"−1.5 to 0 eV": 0.55, "−0.3 to 0 eV": 0.045, "0 to 0.3 eV": 0.26, "0 to 1.5 eV": 0.52}, "shares_at_the_fermi_level_percent": {"Sc 3d": 54, "Ni 3d": 31, "As 4p": 7, "the rest": 8}, "states_at_the_fermi_level_per_eV_per_atom_of_its_element": {"Sc 3d": 0.08, "Ni 3d": 0.045, "As 4s": 0.001, "As 4p": 0.01}}, "structure": {"cell": {"a": 6.523, "b": 3.862, "c": 7.217}, "sites": [["Sc", "4c", 0.0203, 0.25, 0.1908], ["Ni", "4c", 0.1371, 0.25, 0.5614], ["As", "4c", 0.2613, 0.25, 0.8832]], "relaxed_in": "r²SCAN", "starting_structure": "a calculated one from the Open Quantum Materials Database"}, "ground_state": {"method": "r²SCAN", "program": "our DFT code", "energy_above_hull_meV_per_atom": 0, "magnetic_order": "none"}, "notes_on_the_results": {"notes": ["Within 1.5 eV of the Fermi level the density of states, per eV and atom and averaged over about 0.1 eV, is highest (1.01) at −0.85 eV. It stays above half of that from −2.93 to −0.53 eV, which reaches beyond those 1.5 eV. Within 1.5 eV of the Fermi level it is lowest (0.031) at −0.10 eV.", "The remaining notes are on the crystal's structure and ground state.", "The ground state's bands, in r²SCAN, touch or overlap only slightly, and that functional can close a real gap."]}, "run_times": {"this_property": ["Our DFT code, r²SCAN single point with density of states (12 atoms, 160 k-points, 1,530-point k-mesh for the density of states): 32 s on 16 vCPUs (AMD EPYC)."]}}